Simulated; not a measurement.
{"formula": "IrIn3", "space_group": "Pnma", "property": "vacancy", "of": {"defect": "Ir vacancy", "charge": 0}, "method": {"name": "r²SCAN supercell, relaxed in a fixed cell", "program": "dft", "known_error": "In 25 pure metals the vacancy's energy was 0.3 eV from the measured one on average and up to 1.1 eV off; no alloy or metallic compound was checked, and of magnetic compounds only two oxides, whose O vacancies were 0.3 and 0.9 eV too high."}, "notes": ["It is in a supercell of 64 atoms that repeats every 11.2 Å.", "In the compound the chemical potential of Ir is at most its element's, and wherever it is lower, the vacancy costs less by as much.", "The values leave out spin–orbit coupling."], "structure": {"cell": {"a": 7.494, "b": 8.349, "c": 5.345}, "sites": [["Ir", "4c", 0.1281, 0.25, 0.0624], ["In", "4c", 0.4914, 0.25, 0.918], ["In", "8d", 0.1686, 0.5537, 0.8634]], "relaxed_in": "r²SCAN", "starting_structure": "a calculated one from the Materials Project"}, "values": {"formation_energy_with_its_atom_put_in_its_element_eV": 1.37, "the_same_with_no_atom_moved_eV": 1.72, "element_as": "fcc Ir (space group Fm-3m)", "change_of_net_moment_muB": 0.0}, "ground_state": {"method": "r²SCAN", "program": "dft", "energy_above_hull_meV_per_atom": 0, "magnetic_order": "none"}, "notes_on_the_results": {"notes": ["Relaxing moves the nearest atoms: 9 In by between 0.11 Å inwards and 0.12 Å outwards.", "A learned potential (PET-OMat) gave DFT its first guess, and found no other low minimum by pushing the atoms around this vacancy."]}, "run_times": {"this_property": ["The learned potential PET-OMat, relaxations of a supercell with a vacancy (63 atoms, 1 defect position): 29 s on 16 vCPUs (AMD EPYC).", "r²SCAN relaxation in a fixed cell, 2 runs (16 k-points): 7.6 min (64 atoms, 4 steps) and 9.2 min (63 atoms, 5 steps) on 16 vCPUs (AMD EPYC).", "r²SCAN single point, 5 runs: from 14 s (16 atoms, 500 k-points) to 13 min (63 atoms, 5×5×5 k-mesh) on 16 vCPUs (AMD EPYC), summing to 27 min.", "r²SCAN single point (16 atoms, 64 k-points): 11 s on 4 vCPUs (AMD EPYC).", "Together these used 12 vCPU-hours.", "Its runs, timed or not, include those on the perfect crystal, but not any shared ones behind its element's energy."]}}